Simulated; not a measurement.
{"formula": "PtS", "space_group": "P4_2/m", "property": "surface energy and band edges", "of": {"face": "(1 0 0)", "terminations": ["half a plane of S, with Pt at 1.05 Å beneath it as cut", "half a plane of S, with Pt at 0.33 Å beneath it as cut"]}, "method": {"name": "r²SCAN on a slab", "program": "dft"}, "notes": ["The cut leaves half of one plane on each side, and a face that ends in a whole plane can have very different values.", "The cut breaks 14.1 Pt–S (2.32 to 2.36 Å) bonds per nm², for the two new faces together.", "The slab's two sides differ, so its energy and stress are their means, and any pair of numbers is in the order of the terminations.", "The slab is bare and stoichiometric. A learned potential (PET-OMat) chose its cut.", "The values leave out spin–orbit coupling.", "The remaining notes are on the crystal's structure and ground state.", "A real form can lie above another if it is made at high pressure or temperature. DFT can also misrank two forms, as r²SCAN puts rutile above anatase, and hcp Co above bcc."], "caution": "Some of these results are doubtful; see the notes after them.", "values": {"mean_surface_energy_J_per_m2": null, "ionisation_energy_eV": null, "electron_affinity_eV": null}, "structure": {"cell": {"a": 6.449, "c": 6.618}, "sites": [["Pt", "2c", 0, 0.5, 0], ["Pt", "2e", 0, 0, 0.25], ["Pt", "4j", 0.4709, 0.2557, 0], ["S", "8k", 0.1936, 0.3073, 0.227]], "relaxed_in": "r²SCAN", "starting_structure": "a calculated one from the Materials Project", "slab": {"atoms": 48, "thickness_A": 19.3, "surface_cell": {"a": 6.45, "b": 6.62, "gamma": 90.0}}}, "ground_state": {"method": "r²SCAN", "program": "dft", "energy_above_hull_meV_per_atom": 36, "magnetic_order": "none"}, "notes_on_the_results": {"notes": ["As cut, the slab has an electric field inside, from a polar cut or from charge that passes between its sides, and it wasn't relaxed. Another termination of this face needn't have one. Such a field tilts a slab's levels, and makes its energy depend on its thickness. So its figures are unreliable, and none is given as a value.", "The remaining notes are on the crystal's structure and ground state.", "The crystal lies 36 meV per atom above another structure of this formula, a measured one (COD 1011334) in space group P4_2/mmc.", "In r²SCAN, a gap as narrow as this crystal's is often half the real one, or less."], "on_the_method": {"known_error": "None applies, since it gives no value."}}, "run_times": {"this_property": ["The learned potential PET-OMat, first guess at the structure, which DFT may not use (16 atoms): 12 s on 4 vCPUs (Intel Xeon).", "The learned potential PET-OMat, screening and relaxations of candidate slabs, 5 runs: from 87 s (at most 128 atoms, 1 face) to 12 min (at most 128 atoms, 13 faces) on 16 vCPUs, summing to 21 min.", "r²SCAN relaxation in a fixed cell, 13 runs (cell with vacuum): from 2.9 min (32 atoms, 16 k-points, 5 steps) to 68 min (96 atoms, 18 k-points, 5 steps) on 16 vCPUs (AMD EPYC), summing to 4.1 h.", "r²SCAN single point, 27 runs: from 16 s (16 atoms, 810 k-points) to 17 min (96 atoms, 45 k-points, cell with vacuum) on 16 vCPUs, summing to 2.0 h.", "r²SCAN single point, 3 runs (16 atoms): from 15 s (150 k-points) to 26 s (160 k-points) on 4 vCPUs (AMD EPYC), summing to 62 s.", "r²SCAN single point, 3 runs (96 atoms, 45 k-points, cell with vacuum): 15 to 16 min each on 32 vCPUs (AMD EPYC), summing to 46 min.", "r²SCAN single point with band energies, 2 runs (cell with vacuum): 7.7 min (80 atoms, 20 k-points, bands at 17 k-points) and 24 min (96 atoms, 16 k-points, bands at 14 k-points) on 16 vCPUs (AMD EPYC).", "r²SCAN single point with band energies, 2 runs (16 atoms, bands at 1 k-point): 9 s (54 k-points) and 14 s (5×5×5 k-mesh) on 4 vCPUs (AMD EPYC).", "HSE06 single point with band energies (16 atoms, 54 k-points, bands at 5 k-points): 78 s on 16 vCPUs (AMD EPYC).", "HSE06 single point, 2 runs (cell with vacuum): 31 min (32 atoms, 16 k-points) and 99 min (48 atoms, 6 k-points) on 16 vCPUs (AMD EPYC).", "HSE06 single point, 3 runs (64 atoms, cell with vacuum): from 39 min (4 k-points) to 68 min (8 k-points) on 32 vCPUs (AMD EPYC), summing to 2.8 h.", "Together these used 262 vCPU-hours.", "These runs were for 6 cuts of its faces together."]}}